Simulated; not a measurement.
{"formula": "HgFe2S2", "space_group": "I4/mmm", "property": "magnetic ground state among collinear orders", "method": {"name": "r²SCAN+rVV10", "program": "dft", "known_error": "On insulators without a U in our tests, it told rightly whether a magnet has a net moment or is an antiferromagnet in 124 of 135, missed measured ordered moments by 0.4 μB on average, and gave an order to 9 of 22 that really have none. Its competing phases and elements may have used any of our builds. Put on one zero, their energies agreed within 0.13 meV per atom in nine of ten, but about one magnetic run in fifty ended in another state."}, "notes": ["The moments are spins alone, and a site's is that within a sphere whose radius is about 0.4 of its atom's shortest bond.", "The values with spin–orbit coupling rest on a further run, with no atom moved and the spins started along c. All the others leave it out.", "In square sheets of Fe in tetrahedra, r²SCAN gives moments that are too large, and often a gap. Real crystals with such sheets are mostly metals, with smaller moments or, as in FeSe and LiFeAs, no magnetic order."], "caution": "Some of these results are doubtful; see the notes after them.", "values": {"magnetic_order": "antiferromagnetic", "kind_of_order_is_decided_in_this_method": true, "net_moment_μB_per_formula_unit": 0.0, "site_moments_μB": {"Fe": [2.9, -2.9]}, "with_spin_orbit": {"sizes_of_spin_moments_μB": {"Fe": 2.9}}, "without_it_on_the_same_k_points": {"sizes_of_spin_moments_μB": {"Fe": 2.9}}, "list_of_orders": [{"order": "the ground state's order (spins opposed in half of the Fe–Fe pairs at 2.68 Å, all at 3.80 Å and none at 7.47 Å)", "energy_meV_per_magnetic_atom": -433}, {"order": "spins opposed in half of the Fe–Fe pairs at 2.68 Å, all at 3.80 Å and all at 7.47 Å", "energy_meV_per_magnetic_atom": -432}, {"order": "spins opposed in half of the Fe–Fe pairs at 2.68 Å, half at 3.80 Å and half at 7.47 Å", "energy_meV_per_magnetic_atom": -254}, {"order": "spins opposed in all of the Fe–Fe pairs at 2.68 Å, none at 3.80 Å and all at 7.47 Å", "energy_meV_per_magnetic_atom": -248}, {"order": "parallel spins", "energy_meV_per_magnetic_atom": 0}]}, "structure": {"cell": {"a": 3.796, "c": 14.939}, "sites": [["Hg", "2a", 0, 0, 0], ["Fe", "4d", 0, 0.5, 0.25], ["S", "4e", 0, 0, 0.3353]], "relaxed_in": "r²SCAN+rVV10", "starting_structure": "a calculated one from the Alexandria database"}, "ground_state": {"method": "r²SCAN+rVV10", "program": "dft", "energy_above_hull_meV_per_atom": 55}, "notes_on_the_results": {"notes": ["By their coarse meshes of k-points, the list's energies can be several meV off.", "The crystal's relaxation moved far from the starting structure.", "The crystal's strongest bonds, judged by their lengths, formed layers before its relaxation, and now form a three-dimensional network.", "Spins are opposed in half of the Fe–Fe pairs at 2.68 Å and in all at 3.80 Å. The spins form alternating (110) layers, 2.7 Å apart.", "This is the lowest state found from 29 collinear starts. The list's distances and energies, per Fe, are from rougher runs with fewer k-points, on one structure close to the final one. With the two compared states relaxed and with the full k-points, this state lies 378 meV per Fe below parallel spins. The list leaves out further states, from −247 up. In the list, the states at −254 and 0 are metals.", "In its magnetic order, a distortion strains the crystal by up to 1.9%, which is averaged out in the structure that is given."]}}